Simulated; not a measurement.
{"formula": "HfNb2", "space_group": "I4/mmm", "property": "optical response and colour of a metal", "method": {"name": "r²SCAN", "program": "dft", "known_error": "In our tests on 21 metals, its reflectance near 633 nm missed the measured one by 4 percentage points in the median, but by 19 to 28 in copper, TiN and AuAl₂, and in an earlier test by 38 in VN."}, "notes": ["The spectrum is that of independent particles, without local fields or spin–orbit coupling. The free electrons' damping isn't calculated, but taken as 0.1 eV. The transitions between bands are smeared by 0.1 eV, and their lifetimes, which would smooth peaks and dips, are left out.", "A reflectance is a flat surface's at normal incidence, and the colour is that of its mirror reflection in daylight. They and ε are means over polarisations. The film is free-standing and has that mean ε, and the sunlight is AM1.5G. The sphere is far smaller than the wavelength, and a value for a range is a mean over photon energy.", "The lowest plasmon is taken as the first energy at which ε₁ rises through zero with an ε₂ under 2, or under 5 if that zero is sharp. The strongest peak of energy loss can lie far higher. Over 8 eV ε₁ often grazes zero, so the plasmon can be many eV wide, and another zero could have counted. Its energy hasn't been tested against measurement."], "values": {"unscreened_plasma_energy_of_free_electrons_eV": 5.84, "least_unscreened_plasma_energy_over_polarisations_eV": 4.6, "polarisation_of_plasmon_and_onset": "across c", "lowest_plasmon_eV": 12.78, "interband_onset_eV": null, "reflectance_percent": {"450 nm": 53, "550 nm": 54, "633 nm": 58, "650 nm": 60}, "permittivity_at_633_nm": {"ε1": -5.2, "ε2": 19}, "interband_ε2": {"0.5 eV": 102, "0.75 eV": 64, "1 eV": 40, "1.25 eV": 23, "1.5 eV": 25, "2 eV": 18, "3 eV": 15, "5 eV": 15}, "plasmonic_quality_−ε1/ε2_at_633_nm": 0.28, "colour_CIELAB": {"L*": 79, "a*": 3, "b*": 2, "C*": 4}, "sunlight_absorbed_by_an_opaque_piece_percent": 34, "daylight_through_a_10_nm_film_percent": 24, "width_of_hyperbolic_range_eV": 0.0, "absorption_of_a_small_sphere_in_water_um2_per_um3": {"400 to 700 nm": 15, "700 to 1350 nm": 4.3}, "mean_interband_ε2_from_800_to_2500_nm": 46}, "structure": {"cell": {"a": 3.374, "c": 10.237}, "sites": [["Hf", "2a", 0, 0, 0], ["Nb", "4e", 0, 0, 0.3184]], "relaxed_in": "r²SCAN", "starting_structure": "a calculated one from the Alexandria database"}, "ground_state": {"method": "r²SCAN", "program": "dft", "energy_above_hull_meV_per_atom": 42, "magnetic_order": "none"}, "notes_on_the_results": {"notes": ["The free electrons' plasma energy is 5.84 eV (6.4 across c and 4.6 along c). The plasmon is given for light polarised across c, where the crystal conducts best. That polarisation's ε₁ first rises through zero at 3.72 eV, but with an ε₂ of 13 that is too damped to count as a plasmon. The lowest zero that is sharp, or has little loss, is the plasmon at 12.78 eV.", "Up to 8 eV, the mean ε₂ of the transitions between bands has a local peak of 18 at 4.5 eV. For light polarised across c, the ε₂ of the transitions between bands is already over 1 at 0.3 eV, the lowest energy that is looked at, so no onset is given. A clear window, in which it stays under 1 just above the plasmon, is looked for only where the plasmon lies under 5 eV.", "At 633 nm, depending on the polarisation, it reflects 56% across c and 62% along c, a contrast of 6 points.", "The absorption of a small sphere of it in water has no strong, clear peak between 0.5 and 5 eV, but rises to 34 μm² per μm³ by 5 eV. The sphere's plasmon needs ε₁ near −3.5 and a small ε₂.", "From 3.25 eV to 3.72 eV, ε₁ is negative for one polarisation and positive for another, and that is the widest of several such stretches. But to count as hyperbolic it has to be larger in size than ε₂ in both, and no such range is 0.05 eV wide. Within that stretch it comes nearest at 3.33 eV, where ε is −0.61 + 15i across c and 0.58 + 14i along c.", "The remaining notes are on the crystal's structure and ground state.", "Another structure of this formula, one from OQMD in space group P6_3/mmc, lies 15 meV per atom below the crystal."]}, "run_times": {"this_property": ["r²SCAN single point with independent-particle optics (3 atoms, 972 k-points, 486-point k-mesh for the optics, 61 bands, k·p interpolation between the k-points): 43 s on 4 vCPUs (Intel Xeon)."]}}